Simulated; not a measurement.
{"formula": "Zr2Pd5Pt5", "space_group": "C2/m", "property": "electric field gradients and quadrupole couplings", "method": {"name": "r²SCAN", "program": "our DFT code", "known_error": "These runs use's own PAW data, which differ from the ground state's."}, "notes": ["The gradients are for atoms at rest. Vzz is the tensor's principal value of largest size. A coupling is the size of eQVzz/h, for the isotope's tabulated quadrupole moment Q (Stone, IAEA, INDC(NDS)-0833, 2021). A site's number counts its element's sites in the structure's order.", "Spin–orbit coupling is left out, which can move the gradients at and beside Pt. In our tests it moved some heavy elements' by next to nothing, and Bi's in Bi₂Se₃ by over half."], "caution": "Some of these results are doubtful; see the notes after them.", "values": {"sites": {"Zr": {"Vzz_1e21_V_per_m2": 2.65, "asymmetry": 0.03, "isotope": "91Zr", "quadrupole_coupling_size_MHz": 11.3, "highest_NQR_line_MHz": 3.38}, "Pd1": {"Vzz_1e21_V_per_m2": 9.13, "asymmetry": 0.03, "isotope": "105Pd", "quadrupole_coupling_size_MHz": 146, "highest_NQR_line_MHz": 43.7}, "Pd2": {"Vzz_1e21_V_per_m2": -3.55, "asymmetry": 0.58, "isotope": "105Pd", "quadrupole_coupling_size_MHz": 56.7, "highest_NQR_line_MHz": 16.1}, "Pd3": {"Vzz_1e21_V_per_m2": -5.51, "asymmetry": 0.16, "isotope": "105Pd", "quadrupole_coupling_size_MHz": 87.9, "highest_NQR_line_MHz": 26.2}, "Pt1": {"Vzz_1e21_V_per_m2": -19.6, "asymmetry": 0.12, "Vzz_axis": "at 40° to its shortest bond (to Pt)"}, "Pt2": {"Vzz_1e21_V_per_m2": 3.77, "asymmetry": 0.97}, "Pt3": {"Vzz_1e21_V_per_m2": -9.07, "asymmetry": 0.3, "Vzz_axis": "at 33° to its shortest bond (to Pt)"}}}, "structure": {"cell": {"a": 11.887, "b": 3.966, "c": 8.944, "beta": 115.59}, "sites": [["Zr", "4i", 0.0841, 0, 0.7527], ["Pd", "2a", 0, 0, 0], ["Pd", "4i", 0.168, 0, 0.5007], ["Pd", "4i", 0.2531, 0, 0.2528], ["Pt", "2d", 0, 0.5, 0.5], ["Pt", "4i", 0.334, 0, 0.996], ["Pt", "4i", 0.4177, 0, 0.7473]], "relaxed_in": "r²SCAN", "starting_structure": "a calculated one from the Alexandria database"}, "ground_state": {"method": "r²SCAN", "program": "our DFT code", "energy_above_hull_meV_per_atom": 18, "magnetic_order": "none"}, "notes_on_the_results": {"notes": ["By Löwdin's projections in our DFT code, Pt1's d orbitals hold 9.00 electrons, and dxy + dx²−y² − (dxz + dyz)/2 − dz² is −0.01, with z along the axis of Vzz; Pt2's d orbitals hold 9.00 electrons, and dxy + dx²−y² − (dxz + dyz)/2 − dz² is −0.02, with z along the axis of Vzz; Pt3's d orbitals hold 9.03 electrons, and dxy + dx²−y² − (dxz + dyz)/2 − dz² is +0.03, with z along the axis of Vzz. These counts move charge from anions to cations, so they compare only between sites with like neighbours, and to about 0.03 electron. A positive imbalance makes Vzz more positive, but uneven p orbitals, which aren't counted, often outweigh it.", "The gradient at Pd1, Pd2, Pd3, Pt1, Pt2 and Pt3 is what is left of large parts that cancel. In our repeats of gradients over 0.3 × 10²¹ V/m² that passed our other checks, our DFT code's and VASP's sizes differed by over a quarter at 3 of 36 sites of Pd.", "At Zr, Pd1, Pd2 and Pd3, a coarser mesh of k-points may change the gradient by up to a quarter, or by 0.04 × 10²¹ V/m² where it is small.", "We haven't compared a gradient at Pt1, Pt2 and Pt3 with measurement, so the known error doesn't cover it.", "Where the asymmetry is near 1, Vzz's sign and axis say little."]}, "run_times": {"this_property": ["Our DFT code, r²SCAN single point with electric field gradients (12 atoms, 1,080 k-points): 97 s on 16 vCPUs (Intel Xeon).", "Our DFT code, r²SCAN single point with electric field gradients on a coarser k-mesh as a check (12 atoms, 525 k-points): 2.1 min on 4 vCPUs (Intel Xeon).", "Our DFT code, r²SCAN single point (12 atoms, 525 k-points): 40 s on 16 vCPUs (Intel Xeon).", "Together these used 45 vCPU-minutes."]}}